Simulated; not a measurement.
{"formula": "LiMn2(PO4)2·2H2O", "space_group": "P1", "property": "relaxed structure and formation energy", "method": {"name": "r²SCAN+U (U = 1.7 eV on Mn)", "program": "dft", "known_error": "On oxides and halides with a U in our tests, it missed measured formation enthalpies by 0.03 eV per atom and volumes by 1% on average. Its competing phases and elements may have used any of our builds. Put on one zero, their energies agreed within 0.13 meV per atom in nine of ten, but about one magnetic run in fifty ended in another state."}, "notes": ["A learned potential took the relaxation's first steps, and DFT finished it. No distortion of lower symmetry was looked for, except any that an order of spins or orbitals brings, so the crystal may be unstable against one.", "The hull is built from a list of measured and predicted phases of these elements, in the same method. Most of those were relaxed by a learned potential and then loosely by DFT, which in a few left the potential's cell as it was.", "The energies of the metals with a U, and of O₂, F₂ and Cl₂, each have a shift that is fitted to measured formation enthalpies.", "The formation energy leaves out zero-point energy, which matters with so much hydrogen.", "A label such as Mn1 counts that element's sites, in the structure's order.", "The formation energy is relative to bcc Li, Mn's fitted energy, H₂ molecules, black P (measured enthalpies usually start from red P or else from white P, which lies higher) and O₂'s fitted energy.", "Our list of phases has no other structure of this formula, so none was compared.", "The relaxed crystal is itself among the listed phases, one from the Materials Project.", "Its gap is called direct or indirect in the zone of the magnetic cell, which is twice as large as the crystal's primitive cell and folds its bands.", "In our tests on oxides of divalent Mn or Ni, the gap in r²SCAN with a U was mostly too narrow, by up to 1.8 eV.", "r²SCAN+U can choose the wrong magnetic order, or give one to a crystal that really has none."], "caution": "Some of these results are doubtful; see the notes after them.", "values": {"formation_energy_eV_per_atom": -2.015, "energy_above_hull_meV_per_atom": 19, "band_gap_eV": 0.96, "gap_is_direct": false, "least_direct_gap_eV": 0.97, "density_g_per_cm3": 3.01, "volume_Å3_per_atom": 9.95, "magnetic_order": "antiferromagnetic", "kind_of_order_is_decided_in_this_method": true, "net_moment_μB_per_formula_unit": 0.0, "dimensions_of_bonding": 3, "is_polar": true, "nearest_neighbours_Å": {"H–O": 0.98, "P–O": 1.53, "Mn–O": 1.88, "Li–O": 1.95}, "neighbours": {"Li": "4 O at 1.95 to 2.10 Å [LiO₄, with angles of 76 to 120°; 2 more O at 2.79 to 2.86 Å]", "Mn1": "6 O at 2.11 to 2.33 Å [MnO₆ octahedron, uneven bonds, angles 86 to 94°]", "Mn2": "6 O (4 at 1.88 to 2.00 and 2 at 2.30 to 2.33 Å) [MnO₆ octahedron, uneven bonds, angles 86 to 95°]", "H1 and H2": "1 O at 0.98 Å, facing 1 O at 1.78 to 1.86 Å (O–H···O 151 to 161°)", "H3 and H4": "1 O at 1.00 to 1.01 Å, facing 1 O at 1.54 to 1.64 Å (O–H···O 156 to 162°)", "P1 and P2": "4 O at 1.53 to 1.57 Å", "O1 and O10": "2 H at 0.98 to 1.01 Å (109 to 110° apart) and 2 Mn at 2.29 to 2.33 Å (Mn–O–Mn 118 to 124°)", "O2, O4, O5 and O8": "1 P at 1.53 to 1.57 Å, 1 Mn at 2.00 to 2.16 Å and 1 Li at 1.95 to 2.10 Å", "O3, O7 and O9": "1 P at 1.54 to 1.55 Å and 1 Mn at 1.88 to 1.93 Å (P–O–Mn 129 to 138°)", "O6": "1 P at 1.53 Å and 1 Mn at 2.11 Å (P–O–Mn 132°)"}, "shortest_distances_of_other_pairs_Å": {"Li–Mn": 3.24, "Mn–Mn": 3.94}, "lowest_mixture_of_other_formulas": [{"formula": "MnPO4·H2O", "space_group": "C2/c", "share_of_atoms": 0.474, "formation_energy_eV_per_atom": -1.959}, {"formula": "LiMnPO4", "space_group": "Pnma", "share_of_atoms": 0.368, "formation_energy_eV_per_atom": -2.533, "structure_is_from": "the Materials Project"}, {"formula": "H2O", "space_group": "Cmc2_1", "share_of_atoms": 0.158, "formation_energy_eV_per_atom": -1.094, "structure_is_from": "the Materials Project"}], "energy_above_that_mixture_meV_per_atom": 19}, "structure": {"cell": {"a": 5.01, "b": 5.445, "c": 7.58, "alpha": 104.21, "beta": 104.46, "gamma": 98.65}, "sites": [["Li", "1a", 0.0006, 0.0072, 0.0023], ["Mn", "1a", 0.4184, 0.6218, 0.0834], ["Mn", "1a", 0.8947, 0.1088, 0.5772], ["H", "1a", 0.0165, 0.6363, 0.7595], ["H", "1a", 0.7956, 0.5593, 0.3802], ["H", "1a", 0.8312, 0.471, 0.8581], ["H", "1a", 0.9795, 0.7462, 0.2975], ["P", "1a", 0.3236, 0.1899, 0.3357], ["P", "1a", 0.4806, 0.0534, 0.8261], ["O", "1a", 0.012, 0.4992, 0.8216], ["O", "1a", 0.1486, 0.9767, 0.7633], ["O", "1a", 0.1977, 0.2545, 0.5023], ["O", "1a", 0.215, 0.8986, 0.221], ["O", "1a", 0.2316, 0.3402, 0.1942], ["O", "1a", 0.5815, 0.3475, 0.9157], ["O", "1a", 0.5887, 0.9652, 0.6518], ["O", "1a", 0.5951, 0.9089, 0.9674], ["O", "1a", 0.6515, 0.2626, 0.4168], ["O", "1a", 0.81, 0.7207, 0.3429]], "relaxed_in": "r²SCAN+U (U = 1.7 eV on Mn)", "before_relaxation": {"source": "a calculated one from the Materials Project", "space_group": "P1", "cell": {"a": 5.089, "b": 5.485, "c": 7.691, "alpha": 103.58, "beta": 104.4, "gamma": 99.43}, "sites": [["Li", "1a", 0, 0, 0], ["Mn", "1a", 0.4179, 0.6215, 0.0827], ["Mn", "1a", 0.8959, 0.1093, 0.5773], ["H", "1a", 0.0243, 0.6411, 0.7605], ["H", "1a", 0.7873, 0.5589, 0.3803], ["H", "1a", 0.8303, 0.4692, 0.8541], ["H", "1a", 0.977, 0.7507, 0.2994], ["P", "1a", 0.3241, 0.1849, 0.3335], ["P", "1a", 0.4823, 0.0587, 0.8282], ["O", "1a", 0.0135, 0.4994, 0.8198], ["O", "1a", 0.1515, 0.9761, 0.7641], ["O", "1a", 0.198, 0.2526, 0.4974], ["O", "1a", 0.2138, 0.8916, 0.224], ["O", "1a", 0.2359, 0.332, 0.1896], ["O", "1a", 0.5812, 0.3542, 0.9112], ["O", "1a", 0.5923, 0.9668, 0.6578], ["O", "1a", 0.5935, 0.9186, 0.9727], ["O", "1a", 0.6504, 0.2618, 0.4146], ["O", "1a", 0.805, 0.7219, 0.3428]]}}, "notes_on_the_results": {"notes": ["Through its 4 O, Li shares an edge with 1 P, and corners with 4 Mn and 2 P. Through its 6 O, Mn1 shares corners with 3 Li, 2 Mn (Mn–O–Mn 118 to 124°) and 4 P. Through its 6 O, Mn2 shares corners with 1 Li, 2 Mn (Mn–O–Mn 118 to 124°) and 4 P. Through its 4 O, P1 shares an edge with 1 Li, and corners with 4 Mn. Through its 4 O, P2 shares corners with 2 Li and 4 Mn.", "Occupations of the d shells' natural orbitals, out of 1 for each spin, with U = 1.7 eV on Mn: Mn1, majority 1.00 × 3, 0.99 × 2 and minority 0.09, 0.07, 0.03, 0.02, 0.01; Mn2, majority 1.00 × 2, 0.99 × 2, 0.43 and minority 0.24, 0.12, 0.09, 0.06, 0.05.", "The electrons with a U may settle in several states, and this is the lowest that a search found in this cell."]}, "run_times": {"relaxation_and_ground_state": ["The learned potential PET-OMat, first guess at the structure, which DFT may not use (19 atoms): 10 s on 4 vCPUs (Intel Xeon).", "r²SCAN+U single point, 20 runs (spin-polarised): from 20 s (19 atoms, 72 k-points, light settings) to 2.8 min (19 atoms, 240 k-points) on 4 vCPUs, summing to 16 min.", "r²SCAN+U single point, 5 runs (spin-polarised): from 7 s (19 atoms, 72 k-points, light settings) to 51 s (38 atoms, 120 k-points) on 16 vCPUs, summing to 1.8 min.", "r²SCAN+U single point, 4 runs (spin-polarised): from 3 s (38 atoms, 36 k-points, light settings) to 4 s (19 atoms, 240 k-points) on one H100 GPU, summing to 15 s.", "r²SCAN+U search for the lowest filling of the orbitals, 2 runs (spin-polarised, light settings): 22 s (19 atoms, 18 k-points) and 98 s (38 atoms, 12 k-points) on 4 vCPUs (Intel Xeon).", "r²SCAN+U relaxation (19 atoms, 112 k-points, spin-polarised, 8 steps): 26 s on 16 vCPUs (AMD EPYC).", "r²SCAN+U single point with band energies (38 atoms, 120 k-points, bands at 239 k-points, spin-polarised): 2.4 min on 16 vCPUs (AMD EPYC).", "r²SCAN+U single point with band energies (38 atoms, 120 k-points, bands at 70 k-points, spin-polarised): 6 s on one H100 GPU.", "Together these used 2.4 vCPU-hours and 21 s of an H100."]}}